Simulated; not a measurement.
{"formula": "CaLa2ZnN", "space_group": "P4/mmm", "property": "optical response and colour of a metal", "method": {"name": "r²SCAN+rVV10", "program": "dft", "known_error": "In our tests on 21 metals, its reflectance near 633 nm missed the measured one by 4 percentage points in the median, but by 19 to 28 in copper, TiN and AuAl₂, and in an earlier test by 38 in VN."}, "notes": ["The spectrum is that of independent particles, without local fields or spin–orbit coupling. The free electrons' damping isn't calculated, but taken as 0.1 eV. The transitions between bands are smeared by 0.1 eV, and their lifetimes, which would smooth peaks and dips, are left out.", "A reflectance is a flat surface's at normal incidence, and the colour is that of its mirror reflection in daylight. They and ε are means over polarisations. The film is free-standing and has that mean ε, and the sunlight is AM1.5G. The sphere is far smaller than the wavelength, and a value for a range is a mean over photon energy. The dip is the lowest clear local minimum from 390 to 750 nm, and its place is only rough.", "r²SCAN+rVV10 misplaces the f levels of La, so the transitions from or to them are unreliable.", "The lowest plasmon is taken as the first energy at which ε₁ rises through zero with an ε₂ under 2, or under 5 if that zero is sharp. The strongest peak of energy loss can lie far higher."], "structure": {"cell": {"a": 5.071, "c": 4.814}, "sites": [["Ca", "1a", 0, 0, 0], ["La", "2e", 0, 0.5, 0.5], ["Zn", "1c", 0.5, 0.5, 0], ["N", "1b", 0, 0, 0.5]], "relaxed_in": "r²SCAN+rVV10", "starting_structure": "a calculated one from the Alexandria database"}, "values": {"unscreened_plasma_energy_of_free_electrons_eV": 3.7, "least_unscreened_plasma_energy_over_polarisations_eV": 3.56, "polarisation_of_plasmon_and_onset": "along c", "lowest_plasmon_eV": 7.58, "interband_onset_eV": null, "reflectance_percent": {"450 nm": 46, "550 nm": 46, "633 nm": 45, "650 nm": 45}, "permittivity_at_633_nm": {"ε1": 0.21, "ε2": 12}, "dip_in_reflectance": {"wavelength_nm": 620, "reflectance_percent": 45}, "interband_ε2": {"0.5 eV": 36, "0.75 eV": 22, "1 eV": 16, "1.25 eV": 10, "1.5 eV": 13, "2 eV": 12, "3 eV": 6.1, "5 eV": 6.2}, "colour_CIELAB": {"L*": 74, "a*": -3, "b*": 0, "C*": 3}, "sunlight_absorbed_by_an_opaque_piece_percent": 49, "daylight_through_a_10_nm_film_percent": 36, "width_of_hyperbolic_range_eV": 0.0, "absorption_of_a_small_sphere_in_water_um2_per_um3": {"400 to 700 nm": 28, "700 to 1350 nm": 10}, "mean_interband_ε2_from_800_to_2500_nm": 18}, "ground_state": {"method": "r²SCAN+rVV10", "program": "dft", "energy_above_hull_meV_per_atom": 55, "magnetic_order": "none"}, "notes_on_the_results": {"notes": ["The free electrons' plasma energy is 3.70 eV (3.6 across c and 4.0 along c). The plasmon is given for light polarised along c, where the crystal conducts best. That polarisation's ε₁ first rises through zero at 1.75 eV, but with an ε₂ of 9.9 that is too damped to count as a plasmon. The lowest zero that is sharp, or has little loss, is the plasmon at 7.58 eV. By axis, the lowest plasmons are: none under 8 eV (a zero at 1.24 eV is too damped) across c and 7.58 eV (a zero at 1.75 eV is too damped) along c.", "Up to 8 eV, the mean ε₂ of the transitions between bands has a local peak of 6.7 at 4.8 eV. For light polarised along c, the ε₂ of the transitions between bands is already over 1 at 0.3 eV, the lowest energy that is looked at, so no onset is given. A clear window, in which it stays under 1 just above the plasmon, is looked for only where the plasmon lies under 5 eV.", "At 633 nm, depending on the polarisation, it reflects 47% across c and 41% along c, a contrast of 6 points.", "The absorption of a small sphere of it in water has no strong, clear peak between 0.5 and 5 eV, but rises to 67 μm² per μm³ by 5 eV. The sphere's plasmon needs ε₁ near −3.5 and a small ε₂.", "From 1.24 eV to 1.75 eV, ε₁ is negative for one polarisation and positive for another, and that is the widest of several such stretches. But to count as hyperbolic it has to be larger in size than ε₂ in both, and no such range is 0.05 eV wide. Within that stretch it comes nearest at 1.40 eV, where ε is 3.5 + 14i across c and −4.7 + 8.5i along c."]}, "run_times": {"this_property": ["r²SCAN+rVV10 single point with independent-particle optics (5 atoms, 490 k-points, 245-point k-mesh for the optics, 90 bands, k·p interpolation between the k-points): 40 s on 4 vCPUs (AMD EPYC)."]}}